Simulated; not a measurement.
{"formula": "CsFePaO5", "space_group": "C2/c", "property": "effective masses", "method": {"name": "r²SCAN+U without spin–orbit coupling or phonons, as the bare bands' conductivity masses, averaged over each edge's carriers at 300 K", "program": "The DFT code and BoltzTraP2 26.3.1", "known_error": "We have no test on magnets or on f bands, whose masses depend strongly on the functional and the U."}, "notes": ["A carrier's mass is the harmonic mean over directions.", "The distance to the next band is the least at one k-point, among the states within 0.1 eV of the edge.", "The moments are held in their order, which a real crystal may have lost at 300 K. Another order, even of nearly the same energy, can halve or double a heavy mass.", "These masses can depend strongly on the U, and with the same U two codes differed by a quarter in one of our tests. Real carriers in such a crystal may hop as small polarons, which are left out.", "In reality an actinide's 5f bands are much changed by spin–orbit coupling and by correlation, which are left out, so the figures for any edge that is made of them are only a rough guide.", "The remaining notes are on the crystal's structure and ground state.", "Few compounds of Pa have been made, so a missing competing phase is likelier than usual.", "In our tests on oxides, the gap in r²SCAN with a U missed measured ones by 0.5 eV on average, and was about as often too wide as too narrow.", "With spin–orbit coupling a gap in r²SCAN+U is usually too narrow, so it needn't be nearer the real one than the gap without.", "r²SCAN+U can choose the wrong magnetic order, or give one to a crystal that really has none."], "caution": "Some of these results are doubtful; see the notes after them.", "values": {"electron_mass_mₑ": 0.94, "electron_masses_by_direction_mₑ": {"at 15° from a": 0.7, "along b": 0.79, "at 15° from the normal to the ab plane": 1.9}, "electron_density_of_states_mass_mₑ": 0.94, "effective_density_of_conduction_states_at_300_K_per_cm3": 2.3e+19, "distance_to_the_next_conduction_band_of_its_spin_eV": 0.47, "hole_mass_mₑ": 2.7, "hole_masses_by_direction_mₑ": {"at 6° from [10−1]": 2.0, "along b": 2.5, "at 5° from [101]": 4.3}, "hole_density_of_states_mass_mₑ": 3.3, "effective_density_of_valence_states_at_300_K_per_cm3": 1.5e+20, "distance_to_the_next_valence_band_of_its_spin_eV": 0.04}, "structure": {"cell": {"a": 8.12, "b": 10.397, "c": 8.021, "beta": 122.77}, "sites": [["Cs", "4e", 0, 0.3374, 0.25], ["Fe", "4e", 0, 0.6968, 0.25], ["Pa", "4a", 0, 0, 0], ["O", "4e", 0, 0.0655, 0.25], ["O", "8f", 0.0828, 0.1908, 0.6368], ["O", "8f", 0.2013, 0.4156, 0.8582]], "relaxed_in": "r²SCAN+U (U = 2.5 eV on Fe)", "starting_structure": "a calculated one from the Alexandria database"}, "ground_state": {"method": "r²SCAN+U", "program": "dft", "energy_above_hull_meV_per_atom": 162, "magnetic_order": "antiferromagnetic"}, "notes_on_the_results": {"notes": ["The gap of these bands, 0.54 eV, is well under HSE06's, 1.68, but HSE06 can overstate the gaps of such compounds, so either may be the nearer.", "The real crystal may be a metal, without these band edges.", "The magnetic cell is twice as large as the crystal's primitive cell. That folds the bands, so the next band can be the same one, brought from another wavevector.", "The remaining notes are on the crystal's structure and ground state.", "The ground state's band edges weren't searched for again with spin–orbit coupling, so its gap with that may be too wide."]}, "run_times": {"this_property": ["r²SCAN+U single point with band energies, 5 runs (32 atoms, 72 k-points, spin-polarised): from 43 s (bands at 32 k-points) to 6.2 min (bands at 320 k-points) on 16 vCPUs, summing to 20 min.", "BoltzTraP2, band interpolation and Boltzmann transport (32 atoms, 16 bands, 477 irreducible k-points): 5 s on 4 vCPUs (AMD EPYC).", "Together these used 5.2 vCPU-hours."]}}